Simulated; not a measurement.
{"series": "on several surfaces: first SiCl₄ binds at X–H and loses Cl as HCl; then NH₃ replaces the grafted group's Cl with NH₂, releasing HCl (three times); and in this step the grafted group loses NH₂ as NH₃ to another X–H", "what_changes": "the surface", "about": "These values are gathered from the members' own records, and the series may have further members that aren't given here. A pair of members is compared in the methods that have both. The methods disagree on it if two put it in opposite orders, each by more than any stated margin, and it's otherwise too close to tell if one is within that margin. Signs are counted likewise. A percentage is null where the mean size is within the margin. Agreement between methods doesn't show that they're right.", "quantities": [{"quantity": "the barrier from the lowest earlier minimum on the surface to the saddle, in eV", "methods_and_checks": [{"for": ["AlN(10-10), with one NH₂ on each top Al and one H on each top N"], "about": "Plane-wave PAW DFT on slabs in VASP 6.6.1, with no zero-point terms. A learned potential proposed the structures, r²SCAN+rVV10 converged them, and any other method is a single point on those. This sort of step hasn't been checked against measurements. Where 17 of our saddles' energies from the gas were set against experiments, mostly for small molecules on silicon and metals, r²SCAN+rVV10 was off by 0.38 eV on average (70% of their mean size), and too low in 16. On the same structures the error was 0.30 eV (55%) in rev-vdW-DF2, 0.28 eV (51%) in RPBE. These checks, and any counts of repeated searches, are from calculations in our DFT code, another code. On our DFT code's structures for 81 cases, VASP's barriers and energies differed from that code's by a mean 0.016 eV in r²SCAN+rVV10 (1.4% of their mean size), by 0.009 eV or less in HSE06-D3(BJ) and RPBE (under 1%), and by 0.031 eV in rev-vdW-DF2 (3%). In the 38 quickest of 64 cases that were repeated whole, r²SCAN+rVV10's values differed by a median 0.013 eV (1%). But three of those searches ended with another path or site, and had values up to fourfold, or 1.5 eV, apart. RPBE has no dispersion term, so can put a state that dispersion binds, as it does a large adsorbed molecule, far too high. The methods' agreement is therefore also counted without it."}, {"for": ["β-Si₃N₄(0001) with 6.0 NH₂ and 6.0 NH per nm²"], "about": "Plane-wave PAW DFT on slabs in VASP 6.6.1, with no zero-point terms. A learned potential proposed the structures, r²SCAN+rVV10 converged them, and any other method is a single point on those. This sort of step hasn't been checked against measurements. Where 17 of our saddles' energies from the gas were set against experiments, mostly for small molecules on silicon and metals, r²SCAN+rVV10 was off by 0.38 eV on average (70% of their mean size), and too low in 16. On the same structures the error was 0.30 eV (55%) in rev-vdW-DF2, 0.28 eV (51%) in RPBE. These checks, and any counts of repeated searches, are from calculations in our DFT code, another code. On our DFT code's structures for 81 cases, VASP's barriers and energies differed from that code's by a mean 0.016 eV in r²SCAN+rVV10 (1.4% of their mean size), by 0.009 eV or less in HSE06-D3(BJ) and RPBE (under 1%), and by 0.031 eV in rev-vdW-DF2 (3%). In the 38 quickest of 64 cases that were repeated whole, r²SCAN+rVV10's values differed by a median 0.013 eV (1%). But three of those searches ended with another path or site, and had values up to fourfold, or 1.5 eV, apart. RPBE has no dispersion term, so can put a state that dispersion binds, as it does a large adsorbed molecule, far too high. The methods' agreement is therefore also counted without it. A value “on a cluster” is a hybrid's on the slab, corrected to the named method on a cluster that is cut from it, and so isn't independent of that hybrid's."}], "members": [{"member": "AlN(10-10), with one NH₂ on each top Al and one H on each top N", "note": "Its own record lists a doubt. Its saddle is very loose, or another motion's.", "r²SCAN+rVV10": 1.24, "HSE06-D3(BJ)": 1.23, "rev-vdW-DF2": 1.14, "RPBE": 1.13}, {"member": "β-Si₃N₄(0001) with 6.0 NH₂ and 6.0 NH per nm²", "note": "Its own record lists a doubt.", "r²SCAN+rVV10": 2.09, "CCSD(T) on a cluster": 2.18, "HSE06-D3(BJ)": 2.09, "rev-vdW-DF2": 2.03, "RPBE": 2.47, "ωB97M-V on a cluster": 2.13}], "agreement": {"margin": 0.03, "all methods but RPBE and CCSD(T) on a cluster and ωB97M-V on a cluster": {"on_each_member's_sign": {"agree": 2, "disagree": 0}, "on_each_pair's_order": {"agree": 1, "disagree": 0}}, "all methods": {"on_each_member's_sign": {"agree": 2, "disagree": 0}, "on_each_pair's_order": {"agree": 1, "disagree": 0}}, "HSE06-D3(BJ) against r²SCAN+rVV10": {"on_each_member's_sign": {"agree": 2, "disagree": 0}, "on_each_pair's_order": {"agree": 1, "disagree": 0}, "mean_difference": -0.005, "mean_absolute_difference_as_percent_of_the_mean_size": 0.3, "mean_absolute_difference_in_changes_between_members_as_percent_of_their_mean_size": 1.2}, "rev-vdW-DF2 against r²SCAN+rVV10": {"on_each_member's_sign": {"agree": 2, "disagree": 0}, "on_each_pair's_order": {"agree": 1, "disagree": 0}, "mean_difference": -0.08, "mean_absolute_difference_as_percent_of_the_mean_size": 4.8, "mean_absolute_difference_in_changes_between_members_as_percent_of_their_mean_size": 4.7}, "RPBE against r²SCAN+rVV10": {"on_each_member's_sign": {"agree": 2, "disagree": 0}, "on_each_pair's_order": {"agree": 1, "disagree": 0}, "mean_difference": 0.135, "mean_absolute_difference_as_percent_of_the_mean_size": 14.7, "mean_absolute_difference_in_changes_between_members_as_percent_of_their_mean_size": 57.6}}}, {"quantity": "the largest rise on the whole way from the reactants to the products, any desorption included, in eV", "methods_and_checks": [{"for": ["AlN(10-10), with one NH₂ on each top Al and one H on each top N"], "about": "Plane-wave PAW DFT on slabs in VASP 6.6.1, with no zero-point terms. A learned potential proposed the structures, r²SCAN+rVV10 converged them, and any other method is a single point on those. This sort of step hasn't been checked against measurements. Where 17 of our saddles' energies from the gas were set against experiments, mostly for small molecules on silicon and metals, r²SCAN+rVV10 was off by 0.38 eV on average (70% of their mean size), and too low in 16. On the same structures the error was 0.30 eV (55%) in rev-vdW-DF2, 0.28 eV (51%) in RPBE. These checks, and any counts of repeated searches, are from calculations in our DFT code, another code. On our DFT code's structures for 81 cases, VASP's barriers and energies differed from that code's by a mean 0.016 eV in r²SCAN+rVV10 (1.4% of their mean size), by 0.009 eV or less in HSE06-D3(BJ) and RPBE (under 1%), and by 0.031 eV in rev-vdW-DF2 (3%). In the 38 quickest of 64 cases that were repeated whole, r²SCAN+rVV10's values differed by a median 0.013 eV (1%). But three of those searches ended with another path or site, and had values up to fourfold, or 1.5 eV, apart. RPBE has no dispersion term, so can put a state that dispersion binds, as it does a large adsorbed molecule, far too high. The methods' agreement is therefore also counted without it."}, {"for": ["β-Si₃N₄(0001) with 6.0 NH₂ and 6.0 NH per nm²"], "about": "Plane-wave PAW DFT on slabs in VASP 6.6.1, with no zero-point terms. A learned potential proposed the structures, r²SCAN+rVV10 converged them, and any other method is a single point on those. This sort of step hasn't been checked against measurements. Where 17 of our saddles' energies from the gas were set against experiments, mostly for small molecules on silicon and metals, r²SCAN+rVV10 was off by 0.38 eV on average (70% of their mean size), and too low in 16. On the same structures the error was 0.30 eV (55%) in rev-vdW-DF2, 0.28 eV (51%) in RPBE. These checks, and any counts of repeated searches, are from calculations in our DFT code, another code. On our DFT code's structures for 81 cases, VASP's barriers and energies differed from that code's by a mean 0.016 eV in r²SCAN+rVV10 (1.4% of their mean size), by 0.009 eV or less in HSE06-D3(BJ) and RPBE (under 1%), and by 0.031 eV in rev-vdW-DF2 (3%). In the 38 quickest of 64 cases that were repeated whole, r²SCAN+rVV10's values differed by a median 0.013 eV (1%). But three of those searches ended with another path or site, and had values up to fourfold, or 1.5 eV, apart. RPBE has no dispersion term, so can put a state that dispersion binds, as it does a large adsorbed molecule, far too high. The methods' agreement is therefore also counted without it. A value “on a cluster” is a hybrid's on the slab, corrected to the named method on a cluster that is cut from it, and so isn't independent of that hybrid's."}], "members": [{"member": "AlN(10-10), with one NH₂ on each top Al and one H on each top N", "note": "Its own record lists a doubt. Its saddle is very loose, or another motion's.", "r²SCAN+rVV10": 1.24, "HSE06-D3(BJ)": 1.23, "rev-vdW-DF2": 1.14, "RPBE": 1.13}, {"member": "β-Si₃N₄(0001) with 6.0 NH₂ and 6.0 NH per nm²", "note": "Its own record lists a doubt.", "r²SCAN+rVV10": 2.09, "CCSD(T) on a cluster": 2.18, "HSE06-D3(BJ)": 2.09, "rev-vdW-DF2": 2.03, "RPBE": 2.47, "ωB97M-V on a cluster": 2.13}], "agreement": {"margin": 0.03, "all methods but RPBE and CCSD(T) on a cluster and ωB97M-V on a cluster": {"on_each_member's_sign": {"agree": 2, "disagree": 0}, "on_each_pair's_order": {"agree": 1, "disagree": 0}}, "all methods": {"on_each_member's_sign": {"agree": 2, "disagree": 0}, "on_each_pair's_order": {"agree": 1, "disagree": 0}}, "HSE06-D3(BJ) against r²SCAN+rVV10": {"on_each_member's_sign": {"agree": 2, "disagree": 0}, "on_each_pair's_order": {"agree": 1, "disagree": 0}, "mean_difference": -0.005, "mean_absolute_difference_as_percent_of_the_mean_size": 0.3, "mean_absolute_difference_in_changes_between_members_as_percent_of_their_mean_size": 1.2}, "rev-vdW-DF2 against r²SCAN+rVV10": {"on_each_member's_sign": {"agree": 2, "disagree": 0}, "on_each_pair's_order": {"agree": 1, "disagree": 0}, "mean_difference": -0.08, "mean_absolute_difference_as_percent_of_the_mean_size": 4.8, "mean_absolute_difference_in_changes_between_members_as_percent_of_their_mean_size": 4.7}, "RPBE against r²SCAN+rVV10": {"on_each_member's_sign": {"agree": 2, "disagree": 0}, "on_each_pair's_order": {"agree": 1, "disagree": 0}, "mean_difference": 0.135, "mean_absolute_difference_as_percent_of_the_mean_size": 14.7, "mean_absolute_difference_in_changes_between_members_as_percent_of_their_mean_size": 57.6}}}, {"quantity": "the reaction energy, in eV", "methods_and_checks": [{"for": ["AlN(10-10), with one NH₂ on each top Al and one H on each top N"], "about": "Plane-wave PAW DFT on slabs in VASP 6.6.1, with no zero-point terms. A learned potential proposed the structures, r²SCAN+rVV10 converged them, and any other method is a single point on those. This sort of step hasn't been checked against measurements. Where 17 of our saddles' energies from the gas were set against experiments, mostly for small molecules on silicon and metals, r²SCAN+rVV10 was off by 0.38 eV on average (70% of their mean size), and too low in 16. On the same structures the error was 0.30 eV (55%) in rev-vdW-DF2, 0.28 eV (51%) in RPBE. These checks, and any counts of repeated searches, are from calculations in our DFT code, another code. On our DFT code's structures for 81 cases, VASP's barriers and energies differed from that code's by a mean 0.016 eV in r²SCAN+rVV10 (1.4% of their mean size), by 0.009 eV or less in HSE06-D3(BJ) and RPBE (under 1%), and by 0.031 eV in rev-vdW-DF2 (3%). In the 38 quickest of 64 cases that were repeated whole, r²SCAN+rVV10's values differed by a median 0.013 eV (1%). But three of those searches ended with another path or site, and had values up to fourfold, or 1.5 eV, apart. RPBE has no dispersion term, so can put a state that dispersion binds, as it does a large adsorbed molecule, far too high. The methods' agreement is therefore also counted without it."}, {"for": ["β-Si₃N₄(0001) with 6.0 NH₂ and 6.0 NH per nm²"], "about": "Plane-wave PAW DFT on slabs in VASP 6.6.1, with no zero-point terms. A learned potential proposed the structures, r²SCAN+rVV10 converged them, and any other method is a single point on those. This sort of step hasn't been checked against measurements. Where 17 of our saddles' energies from the gas were set against experiments, mostly for small molecules on silicon and metals, r²SCAN+rVV10 was off by 0.38 eV on average (70% of their mean size), and too low in 16. On the same structures the error was 0.30 eV (55%) in rev-vdW-DF2, 0.28 eV (51%) in RPBE. These checks, and any counts of repeated searches, are from calculations in our DFT code, another code. On our DFT code's structures for 81 cases, VASP's barriers and energies differed from that code's by a mean 0.016 eV in r²SCAN+rVV10 (1.4% of their mean size), by 0.009 eV or less in HSE06-D3(BJ) and RPBE (under 1%), and by 0.031 eV in rev-vdW-DF2 (3%). In the 38 quickest of 64 cases that were repeated whole, r²SCAN+rVV10's values differed by a median 0.013 eV (1%). But three of those searches ended with another path or site, and had values up to fourfold, or 1.5 eV, apart. RPBE has no dispersion term, so can put a state that dispersion binds, as it does a large adsorbed molecule, far too high. The methods' agreement is therefore also counted without it. A value “on a cluster” is a hybrid's on the slab, corrected to the named method on a cluster that is cut from it, and so isn't independent of that hybrid's."}], "members": [{"member": "AlN(10-10), with one NH₂ on each top Al and one H on each top N", "note": "Its own record lists a doubt.", "r²SCAN+rVV10": 0.13, "HSE06-D3(BJ)": 0.07, "rev-vdW-DF2": 0.07, "RPBE": -0.44}, {"member": "β-Si₃N₄(0001) with 6.0 NH₂ and 6.0 NH per nm²", "note": "Its own record lists a doubt.", "r²SCAN+rVV10": 0.57, "CCSD(T) on a cluster": 0.47, "HSE06-D3(BJ)": 0.5, "rev-vdW-DF2": 0.54, "RPBE": 0.55, "ωB97M-V on a cluster": 0.49}], "agreement": {"margin": 0.03, "all methods but RPBE and CCSD(T) on a cluster and ωB97M-V on a cluster": {"on_each_member's_sign": {"agree": 2, "disagree": 0}, "on_each_pair's_order": {"agree": 1, "disagree": 0}}, "all methods": {"on_each_member's_sign": {"agree": 1, "disagree": 1}, "on_each_pair's_order": {"agree": 1, "disagree": 0}}, "HSE06-D3(BJ) against r²SCAN+rVV10": {"on_each_member's_sign": {"agree": 2, "disagree": 0}, "on_each_pair's_order": {"agree": 1, "disagree": 0}, "mean_difference": -0.065, "mean_absolute_difference_as_percent_of_the_mean_size": 18.6, "mean_absolute_difference_in_changes_between_members_as_percent_of_their_mean_size": 2.3}, "rev-vdW-DF2 against r²SCAN+rVV10": {"on_each_member's_sign": {"agree": 2, "disagree": 0}, "on_each_pair's_order": {"agree": 1, "disagree": 0}, "mean_difference": -0.045, "mean_absolute_difference_as_percent_of_the_mean_size": 12.9, "mean_absolute_difference_in_changes_between_members_as_percent_of_their_mean_size": 6.8}, "RPBE against r²SCAN+rVV10": {"on_each_member's_sign": {"agree": 1, "disagree": 1}, "on_each_pair's_order": {"agree": 1, "disagree": 0}, "mean_difference": -0.295, "mean_absolute_difference_as_percent_of_the_mean_size": 84.3, "mean_absolute_difference_in_changes_between_members_as_percent_of_their_mean_size": 125.0}}}]}